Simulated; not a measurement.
{"formula": "La2InGa", "space_group": "Fm-3m", "property": "relaxed structure and formation energy", "method": {"name": "r²SCAN", "program": "dft", "known_error": "On alloys and other crystals with few anions or none in our tests, it missed measured formation enthalpies by 0.05 eV per atom and volumes by 1.5% on average. Its competing phases and elements may have used any of our builds. Put on one zero, their energies agreed within 0.13 meV per atom in nine of ten, but about one magnetic run in fifty ended in another state."}, "notes": ["A learned potential took the relaxation's first steps, and DFT finished it. No distortion of lower symmetry was looked for, except any that an order of spins or orbitals brings, so the crystal may be unstable against one.", "The hull is built from a list of measured and predicted phases of these elements, in the same method. Most of those were relaxed by a learned potential and then loosely by DFT, which in a few left the potential's cell as it was.", "The states at the Fermi level are averaged over about 0.1 eV.", "The formation energy is relative to double hcp La, tetragonal In and α-Ga.", "Our list of phases has no other structure of this formula, so none was compared."], "values": {"formation_energy_eV_per_atom": -0.607, "energy_above_hull_meV_per_atom": 68, "cohesive_energy_eV_per_atom": 3.88, "band_gap_eV": 0.0, "states_at_fermi_level_per_eV_per_atom": 0.43, "unenhanced_sommerfeld_coefficient_mJ_per_K2_per_mol_of_atoms": 1.02, "density_g_per_cm3": 6.61, "volume_Å3_per_atom": 29.04, "magnetic_order": "none", "dimensions_of_bonding": 3, "is_polar": false, "nearest_neighbours_Å": {"La–Ga": 3.35, "La–In": 3.35}, "neighbours": {"La": "4 In at 3.35 Å, 4 Ga at 3.35 Å and 6 La at 3.87 Å", "In": "8 La at 3.35 Å [cube]", "Ga": "8 La at 3.35 Å [cube]"}, "shortest_distances_of_other_pairs_Å": {"In–Ga": 3.87}, "lowest_mixture_of_other_formulas": [{"formula": "LaGa", "space_group": "Cmcm", "share_of_atoms": 0.5, "formation_energy_eV_per_atom": -0.69, "structure_is_from": "the Materials Project"}, {"formula": "LaIn", "space_group": "I4/mmm", "share_of_atoms": 0.5, "formation_energy_eV_per_atom": -0.66, "structure_is_from": "our own calculations"}], "energy_above_that_mixture_meV_per_atom": 68}, "structure": {"cell": {"a": 7.745}, "sites": [["La", "8c", 0.25, 0.25, 0.25], ["In", "4a", 0, 0, 0], ["Ga", "4b", 0.5, 0.5, 0.5]], "relaxed_in": "r²SCAN", "before_relaxation": {"source": "a calculated one from the Alexandria database", "space_group": "Fm-3m", "cell": {"a": 7.745}, "sites": [["La", "8c", 0.25, 0.25, 0.25], ["In", "4a", 0, 0, 0], ["Ga", "4b", 0.5, 0.5, 0.5]]}}, "notes_on_the_results": {"notes": ["No lower state came from starting with parallel spins."]}, "run_times": {"relaxation_and_ground_state": ["The learned potential PET-MAD, first guess at the structure, which DFT may not use (4 atoms): 12 s on 4 vCPUs (AMD EPYC).", "r²SCAN single point, 4 runs (4 atoms): from 4 s to 9 s (both of those: 7×7×7 k-mesh, spin-polarised, light settings) on 4 vCPUs, summing to 26 s.", "r²SCAN relaxation, 2 runs (4 atoms, 4 steps): 9 s (12×12×12 k-mesh) and 10 s (7×7×7 k-mesh) on 4 vCPUs.", "r²SCAN single point with band energies (4 atoms, 7×7×7 k-mesh, bands at 72 k-points): 8 s on 4 vCPUs (Intel Xeon).", "Together these used 4.3 vCPU-minutes."]}}